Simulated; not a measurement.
{"material": "amorphous Ti₀.₉Y₀.₁O₁.₉₅ on SiGe₃", "family": "amorphous insulators on silicon, germanium and other cubic channels", "design": {"channel": "SiGe3", "host": "Ti", "guest": "Y", "share": 0.1, "nitrogen": 0}, "what": "one cell of amorphous Ti₀.₉Y₀.₁O₁.₉₅", "formula": "Ti32Y4O70", "method": "Quenched from the melt with the learned potential PET-MAD, which also gave the vibrations, and relaxed with its cell in r²SCAN (our DFT code). The gap with vibrations is from one snapshot, so its difference from the gap at rest is noisy. A gap is at Γ. It passes over one filled level for every 20 anions, and up to as many empty ones that are spread over fewer than ten atoms. The number of empty levels that are passed over is 1 in r²SCAN, 1 in HSE06, and in dielectric-dependent PBE0 1 at rest and 3 in the snapshot. So those four gaps may not all end on the same level. With 1 empty level passed over in each, and the same filled ones, the gaps would be 3.48, 4.67, 5.20 and 4.64 eV. Our DFT code is version 0.2.0, and VASP is version 6.6.1, in our patched build r10. PET-MAD gives forces in two ways, as the gradient of its energy and by a quicker direct prediction, which needn't agree with it. This cell was quenched with the gradient, and the glasses in the method's own check against measurements with the direct forces. The optical permittivity is from r²SCAN in VASP.", "check_against_measurements": {"summary": "This method failed its check, against internal photoemission from one group on 12 channels and photoemission from seven groups on silicon. Between channels, a change in the insulator's conduction edge over the channel's valence edge was 0.68 eV off (root mean square), where 0.5 was allowed and predicting no change gives 0.70. A change of insulator was 0.69 eV off for electrons, against 0.64, and 0.87 for holes, against 0.92. Without silica, both were about twice as far off as predicting no change. Against internal photoemission, the conduction edges of insulators other than silica lay 0.5 eV too low on silicon, on average, and 0.5 eV too high on germanium. Barriers for holes were 0.7 eV too high on average, and Al₂O₃'s and HfO₂'s on silicon 0.9 to 2.3 eV too high. Nine of the alloy channels weren't compared, SiGe among them. The channel's gap, which the barrier for electrons subtracts, is unchecked, as are the density, the permittivity and the bonds.", "properties": {}}, "caveats": ["By our own rule, a cell is partly crystallised if its cations' strongest Bragg peak is over half a perfect crystal's. Glassy ones have 0.15 to 0.4 of it, and some lie between.", "The hybrid's gaps of these glasses can miss those of real films by about 2 eV either way. Silica's is 9.9 eV against a measured 8.9 (Afanas'ev and Stesmans, 2000)."], "quench_ps": 13.8, "partly_crystallised": false, "density_g_cm3": 3.426, "optical_permittivity_zz": 4.422, "gap_ev": {"r2scan": 3.476, "hse06": 4.666, "dielectric_dependent_pbe0": 5.204, "dielectric_dependent_pbe0_with_vibrations": 4.759}, "cations": {"Ti": {"anions_around": 5.0, "median_bond_angstrom": 1.914}, "Y": {"anions_around": 7.75, "median_bond_angstrom": 2.339}}, "largest_force_left_ev_angstrom": 0.028, "structure_from_learned_potential": {"lattice_angstrom": [[11.349, 0.0, 0.0], [0.0, 11.349, 0.0], [0.0, 0.0, 11.349]], "sites_fractional": [["O", 0.0062, 0.3372, 0.2033], ["Ti", 0.9305, 0.4804, 0.6022], ["Ti", 0.7575, 0.4168, 0.4295], ["Y", 0.6607, 0.8581, 0.8907], ["Ti", 0.7017, 0.1478, 0.9906], ["Ti", 0.5307, 0.7291, 0.1874], ["O", 0.4877, 0.1749, 0.3435], ["O", 0.3856, 0.34, 0.1666], ["O", 0.9477, 0.8475, 0.3578], ["O", 0.4672, 0.4485, 0.9552], ["O", 0.9751, 0.0956, 0.2165], ["O", 0.3688, 0.8998, 0.5483], ["O", 0.1493, 0.5206, 0.8249], ["Ti", 0.1353, 0.5664, 0.0138], ["O", 0.0048, 0.983, 0.9011], ["Ti", 0.8047, 0.1706, 0.5353], ["Ti", 0.5656, 0.0753, 0.7296], ["Ti", 0.1868, 0.6299, 0.4625], ["Ti", 0.503, 0.2379, 0.488], ["Ti", 0.464, 0.4443, 0.7976], ["O", 0.9781, 0.552, 0.9854], ["O", 0.9594, 0.8937, 0.1135], ["O", 0.6159, 0.4246, 0.7458], ["O", 0.6754, 0.7125, 0.7467], ["O", 0.3441, 0.3439, 0.7578], ["Ti", 0.6309, 0.6734, 0.4119], ["Ti", 0.9491, 0.0488, 0.0566], ["O", 0.6312, 0.8097, 0.0899], ["O", 0.5618, 0.9216, 0.7023], ["Y", 0.7279, 0.8725, 0.601], ["O", 0.9387, 0.3871, 0.7835], ["O", 0.6922, 0.1139, 0.6488], ["O", 0.2549, 0.6658, 0.611], ["O", 0.6427, 0.5256, 0.4882], ["O", 0.103, 0.1295, 0.0235], ["Ti", 0.9659, 0.8839, 0.7592], ["O", 0.2005, 0.2529, 0.3513], ["Ti", 0.2264, 0.3324, 0.476], ["Ti", 0.843, 0.6171, 0.0321], ["O", 0.7767, 0.9479, 0.2529], ["O", 0.4453, 0.5915, 0.164], ["O", 0.8549, 0.1811, 0.3744], ["O", 0.0595, 0.6761, 0.3676], ["Ti", 0.3025, 0.1909, 0.718], ["Ti", 0.7701, 0.411, 0.8285], ["O", 0.5898, 0.1831, 0.099], ["O", 0.2073, 0.4822, 0.4206], ["O", 0.8676, 0.7023, 0.1758], ["O", 0.7824, 0.9921, 0.0135], ["Ti", 0.1565, 0.0472, 0.8923], ["O", 0.1546, 0.8901, 0.2224], ["O", 0.645, 0.6346, 0.2564], ["O", 0.6572, 0.2843, 0.4873], ["O", 0.3902, 0.3454, 0.4946], ["O", 0.4646, 0.8016, 0.8875], ["O", 0.0448, 0.0296, 0.4464], ["O", 0.3269, 0.1147, 0.1341], ["Ti", 0.038, 0.7801, 0.2238], ["O", 0.7989, 0.0102, 0.4831], ["Ti", 0.902, 0.0104, 0.3506], ["Ti", 0.8822, 0.2554, 0.2234], ["O", 0.214, 0.1822, 0.5794], ["O", 0.7761, 0.3782, 0.2802], ["O", 0.7983, 0.5266, 0.6874], ["Ti", 0.1439, 0.6593, 0.7351], ["O", 0.3563, 0.972, 0.3047], ["O", 0.8106, 0.9155, 0.7701], ["O", 0.0969, 0.3872, 0.6135], ["O", 0.4669, 0.5859, 0.7267], ["O", 0.73, 0.2639, 0.8798], ["O", 0.7493, 0.5006, 0.9535], ["Ti", 0.7944, 0.8521, 0.1319], ["Ti", 0.3732, 0.4864, 0.0774], ["Ti", 0.0947, 0.3681, 0.7698], ["O", 0.7659, 0.7456, 0.4534], ["O", 0.8608, 0.3434, 0.5376], ["O", 0.8461, 0.1934, 0.0696], ["O", 0.2902, 0.7209, 0.3826], ["O", 0.9376, 0.1521, 0.6247], ["O", 0.204, 0.4337, 0.0705], ["O", 0.6005, 0.0608, 0.8867], ["O", 0.2503, 0.7608, 0.811], ["O", 0.3167, 0.0676, 0.8103], ["O", 0.8109, 0.7502, 0.9626], ["Ti", 0.4556, 0.1986, 0.1874], ["Ti", 0.0763, 0.084, 0.585], ["Ti", 0.3786, 0.8521, 0.4042], ["Y", 0.1763, 0.2594, 0.1628], ["O", 0.5234, 0.7927, 0.3413], ["O", 0.0994, 0.9774, 0.7063], ["O", 0.0402, 0.6181, 0.5908], ["O", 0.385, 0.8207, 0.1208], ["O", 0.1486, 0.2166, 0.806], ["O", 0.1133, 0.6727, 0.1286], ["Ti", 0.328, 0.7856, 0.9579], ["Ti", 0.2884, 0.9484, 0.1613], ["O", 0.4572, 0.1626, 0.6345], ["O", 0.0206, 0.7411, 0.8], ["Ti", 0.63, 0.5918, 0.6634], ["O", 0.8754, 0.5453, 0.4628], ["Ti", 0.9321, 0.7225, 0.4708], ["Y", 0.4107, 0.7777, 0.6891], ["O", 0.2381, 0.9314, 0.985], ["O", 0.5587, 0.7175, 0.5589], ["O", 0.9279, 0.8231, 0.5968], ["O", 0.2955, 0.6233, 0.991]]}, "structure_after_r2scan": {"lattice_angstrom": [[11.35, -0.159, 0.21], [-0.159, 11.222, -0.014], [0.21, -0.014, 11.449]], "sites_fractional": [["O", 0.0059, 0.3422, 0.2087], ["Ti", 0.931, 0.4793, 0.6024], ["Ti", 0.7567, 0.4158, 0.4319], ["Y", 0.6642, 0.8575, 0.8902], ["Ti", 0.7024, 0.1497, 0.9939], ["Ti", 0.5279, 0.7267, 0.1917], ["O", 0.485, 0.1783, 0.346], ["O", 0.3803, 0.3406, 0.1757], ["O", 0.9403, 0.8438, 0.3501], ["O", 0.4683, 0.4462, 0.9628], ["O", 0.9717, 0.1009, 0.2116], ["O", 0.3785, 0.9076, 0.5525], ["O", 0.1518, 0.5155, 0.8227], ["Ti", 0.1362, 0.5611, 0.0126], ["O", 0.0164, 0.985, 0.8922], ["Ti", 0.8102, 0.1704, 0.5375], ["Ti", 0.5721, 0.08, 0.7363], ["Ti", 0.1861, 0.6349, 0.464], ["Ti", 0.5014, 0.2371, 0.4917], ["Ti", 0.461, 0.4452, 0.8064], ["O", 0.9795, 0.5463, 0.9817], ["O", 0.9612, 0.896, 0.1103], ["O", 0.6113, 0.4241, 0.7495], ["O", 0.6746, 0.7115, 0.7441], ["O", 0.3472, 0.3397, 0.7627], ["Ti", 0.6254, 0.6715, 0.412], ["Ti", 0.9478, 0.0505, 0.0544], ["O", 0.6328, 0.8024, 0.0884], ["O", 0.5675, 0.9257, 0.7039], ["Y", 0.7278, 0.8648, 0.6005], ["O", 0.9342, 0.3894, 0.7755], ["O", 0.7015, 0.1287, 0.6603], ["O", 0.2548, 0.6739, 0.6106], ["O", 0.6416, 0.5244, 0.4917], ["O", 0.1064, 0.1333, 0.0293], ["Ti", 0.9667, 0.8815, 0.7508], ["O", 0.1954, 0.2551, 0.3616], ["Ti", 0.2298, 0.3375, 0.4821], ["Ti", 0.8461, 0.6189, 0.0237], ["O", 0.7739, 0.948, 0.2491], ["O", 0.4306, 0.5934, 0.173], ["O", 0.8506, 0.18, 0.3714], ["O", 0.0629, 0.6786, 0.3649], ["Ti", 0.3029, 0.1878, 0.7164], ["Ti", 0.7666, 0.4141, 0.8254], ["O", 0.5897, 0.187, 0.1029], ["O", 0.2191, 0.4884, 0.4228], ["O", 0.861, 0.6994, 0.1692], ["O", 0.7849, 0.9923, 0.0122], ["Ti", 0.1646, 0.049, 0.906], ["O", 0.1526, 0.8918, 0.2249], ["O", 0.6333, 0.6276, 0.2584], ["O", 0.656, 0.2826, 0.4893], ["O", 0.3941, 0.3483, 0.5017], ["O", 0.4651, 0.8044, 0.8865], ["O", 0.0432, 0.0314, 0.428], ["O", 0.3262, 0.1155, 0.1366], ["Ti", 0.0367, 0.7798, 0.222], ["O", 0.7964, 0.0084, 0.4848], ["Ti", 0.8969, 0.0111, 0.3465], ["Ti", 0.879, 0.2585, 0.2233], ["O", 0.2212, 0.1785, 0.5789], ["O", 0.7739, 0.3801, 0.2827], ["O", 0.7951, 0.5244, 0.6845], ["Ti", 0.146, 0.6587, 0.7361], ["O", 0.3568, 0.9762, 0.3066], ["O", 0.8128, 0.919, 0.7646], ["O", 0.1023, 0.3827, 0.6119], ["O", 0.4641, 0.5859, 0.7304], ["O", 0.7281, 0.2664, 0.8833], ["O", 0.7465, 0.5067, 0.9485], ["Ti", 0.7939, 0.8496, 0.1291], ["Ti", 0.3688, 0.4844, 0.0826], ["Ti", 0.0911, 0.364, 0.767], ["O", 0.7622, 0.7418, 0.4464], ["O", 0.8635, 0.3423, 0.5338], ["O", 0.8477, 0.1976, 0.0682], ["O", 0.2907, 0.7319, 0.3849], ["O", 0.9455, 0.1515, 0.6162], ["O", 0.2012, 0.4296, 0.0748], ["O", 0.6032, 0.0582, 0.8923], ["O", 0.249, 0.7579, 0.8177], ["O", 0.3117, 0.0643, 0.8115], ["O", 0.8183, 0.7549, 0.9573], ["Ti", 0.4534, 0.2011, 0.1927], ["Ti", 0.0795, 0.0803, 0.5667], ["Ti", 0.3852, 0.8606, 0.4081], ["Y", 0.1734, 0.2569, 0.1748], ["O", 0.5272, 0.7976, 0.342], ["O", 0.0919, 0.9613, 0.6719], ["O", 0.0434, 0.612, 0.5873], ["O", 0.3869, 0.8205, 0.1208], ["O", 0.1464, 0.2156, 0.8046], ["O", 0.1109, 0.6731, 0.1221], ["Ti", 0.329, 0.7843, 0.9617], ["Ti", 0.292, 0.9471, 0.1655], ["O", 0.4625, 0.1607, 0.6409], ["O", 0.0178, 0.7377, 0.7926], ["Ti", 0.6258, 0.5891, 0.6628], ["O", 0.8757, 0.5454, 0.4635], ["Ti", 0.9289, 0.7178, 0.4641], ["Y", 0.4119, 0.7815, 0.6912], ["O", 0.2413, 0.9298, 0.9935], ["O", 0.5567, 0.7176, 0.5608], ["O", 0.9208, 0.8107, 0.5932], ["O", 0.2987, 0.6179, 0.9897]]}, "run_times": ["r²SCAN and HSE06 on the channel's crystal in our DFT code (8 atoms): 227 s on 16 vCPUs (AMD EPYC).", "melt and quench of the insulator on the channel with PET-MAD, 10 runs (225 atoms): 812 to 1,504 s each on 16 vCPUs (AMD EPYC, Intel Xeon).", "r²SCAN relaxation of the stack in our DFT code, 10 runs (225 atoms): 201 to 910 s each on 16 vCPUs (AMD EPYC, Intel Xeon).", "melt, quench and vibrations of the glass with PET-MAD, on its energy's gradient, 6 runs (106 atoms): 2,043 to 2,252 s each on 4 vCPUs (Intel Xeon).", "r²SCAN relaxation of the glass in our DFT code, 6 runs (106 atoms): 168 to 491 s each on 16 vCPUs (AMD EPYC, Intel Xeon).", "levels of the glass in our DFT code, once with HSE06 and twice with dielectric-dependent PBE0, 6 runs (106 atoms): 276 to 435 s each on 16 vCPUs (AMD EPYC)."]}